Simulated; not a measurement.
{"step": "cyclo[CCHCHCHCH]* → CHCHCHCHC*", "face": "Rh(111)", "about": "Part of a network of reactions for the thermal atomic layer deposition of Rh on itself. The slab was cut from the crystal at rev-vdW-DF2's lattice (a = 3.811 Å), and is 6.6 Å thick, with its lowest 50% of atoms held. In rev-vdW-DF2's tests of this slab with Cl, CO and an adatom, a finer k-mesh than the energies' moved an energy of adsorption by up to 0.01 eV (0.6%), a wider cell (where the site was the same) by 0.04 eV (2.1%), and more held layers by 0.06 eV (3.0%), where the percentages are of those energies' mean size. The clean slab has no moment in rev-vdW-DF2, but r²SCAN+rVV10 has a magnetic state that is 3 meV an atom lower, which isn't used.", "method": "Plane-wave PAW DFT in our DFT code. rev-vdW-DF2 made the structures and vibrations, from starts that learned potentials proposed, and r²SCAN+rVV10, optB88-vdW and RPBE are single points on those structures. optB88-vdW is close kin to rev-vdW-DF2, so their agreement shows little, and RPBE has no dispersion, so it binds large fragments too weakly. A star marks what is adsorbed. Each fragment is alone in its cell on a clean face, where a film that grows is crowded and rough. Energies are electronic, with no zero-point energy unless they say so. The slab is Rh64, with its lowest 32 atoms held, in a cell of 1.01 nm² by 22.5 Å, with a dipole correction. Its k-mesh is 2×2 shifted for structures and 3×3 shifted for energies, which are extrapolated from a Gaussian smearing of 0.2 eV. Each energy had a search for lower electronic states. rev-vdW-DF2's also tested for a magnet, and the other methods have spin only where it found one. Wavenumbers are with the slab held still, so by the reduced mass the stretch of a bond to one of its atoms is too low, by up to about half where that atom is much the lighter. Reactants and products are each at their lowest found, and apart, from runs that aren't among those timed here. Atoms count as bonded within 1.22 times the sum of their covalent radii plus 0.1 Å, and hollows of different stacking aren't told apart.", "search": "The learned potential PET-MAD began 18 scans and 40 guesses with the bonds half made, and refined the lowest, which it also tried at 24 other places. Another learned potential climbed from 32 copies of the lowest tops. DFT tried 4 of the lowest paths, and a lower one may exist. Moves between sites and conformers are taken to be faster than the step. One calculator jumped between all these structures, which is the likely cause of any warning on its trajectory's energy.", "known_errors": ["Against 15 barriers of small molecules on Ru, Rh, Ir and NiAl, derived from measurements (three are those of functionals that match molecular beams, one of them RPBE), the mean absolute error was 0.41 eV (46% of the mean size) in rev-vdW-DF2, 0.50 (55%) in r²SCAN+rVV10, 0.35 (39%) in optB88-vdW and 0.16 (18%) in RPBE. On average rev-vdW-DF2 put the 7 from the gas 0.56 eV (77%) too low, the 5 splittings on the surface 0.29 eV (31%) too low and the 3 recombinations 0.28 eV (22%) too high. In rev-vdW-DF2, 29 differences between them of over 0.2 eV (0.87 on average) were 58% off, and 86% had the right sign. So rev-vdW-DF2 missed our pass mark (0.2 eV and 25%, with differences under 50% off and 85% right in sign). RPBE met it. Trends between faces are barely tested. No measured case had a halogen, a precursor or a large ligand, or was on Mo or a silicide.", "A random 162 steps were searched again on PET-MAD alone, about three times as hard and from another seed. In rev-vdW-DF2 its top was over 0.1 eV lower (about 14% of a typical barrier) in 24, and that much higher in 11. Only 10 of the lower ones were converged saddles that lead to the products, and those were at most 0.5 eV lower.", "As a test of the program alone, VASP made r²SCAN+rVV10 single points on the same structures for 1099 steps of smaller fragments without spin. Its barriers differed from our DFT code's by a mean 0.004 eV (0.6% of their mean size), and by at most 0.03."], "outcome": "The top is a saddle that was converged on DFT's forces, with a negative curvature along its mode. DFT relaxations from its two sides gave the structures before and after it. Those could stop at 0.05 eV/Å, so either may be a shelf and no true minimum.", "top_above_the_reactants_eV": {"rev-vdW-DF2": 0.85, "r²SCAN+rVV10": 0.87, "optB88-vdW": 0.9, "RPBE": 0.89, "range": "0.05 eV, 6% of their mean size (0.05 eV without RPBE)"}, "reaction_energy_eV": {"rev-vdW-DF2": -0.57, "r²SCAN+rVV10": -0.67, "optB88-vdW": -0.51, "RPBE": -0.5, "range": "0.17 eV, 30% of their mean size (0.16 eV without RPBE)", "signs": "agree"}, "rates": {"about": "By transition-state theory, at kT/h over the highest in free energy of the top and the two sides, with no tunnelling, diffusion or count of equivalent paths. Where two fragments meet, a constant is per site, and is to be multiplied by both coverages. The adsorbate's atoms vibrate harmonically on a rigid slab, with imaginary modes and those under 50 cm⁻¹ raised to that, which understates the entropy of what is loosely bound.", "°C": [200, 300, 400], "forward": {"rev-vdW-DF2_zero_point_change_to_the_top_eV": -0.07, "rev-vdW-DF2_prefactor_over_the_top_at_300_°C_per_s": "5.3e+12", "log10_rate_constant_per_s": {"rev-vdW-DF2": [4.3, 5.8, 6.9], "r²SCAN+rVV10": [4.1, 5.6, 6.7], "optB88-vdW": [3.8, 5.4, 6.5], "RPBE": [3.9, 5.4, 6.6], "range": [0.5, 0.4, 0.4], "range_without_RPBE": [0.5, 0.4, 0.4]}}, "backward": {"rev-vdW-DF2_zero_point_change_to_the_top_eV": -0.04, "rev-vdW-DF2_prefactor_over_the_top_at_300_°C_per_s": "1.3e+13", "log10_rate_constant_per_s": {"rev-vdW-DF2": [-1.7, 0.9, 2.8], "r²SCAN+rVV10": [-2.9, -0.1, 1.9], "optB88-vdW": [-1.6, 1.0, 2.9], "RPBE": [-1.4, 1.2, 3.0], "range": [1.5, 1.3, 1.1], "range_without_RPBE": [1.3, 1.1, 1.0]}}}, "in_rev-vdW-DF2": {"apart": {"cyclo[CCHCHCHCH]*": "C to 3 Rh; C to 1 Rh (×4)", "CHCHCHCHC*": "C to 3 Rh; C to 1 Rh (×3); C to 2 Rh"}, "along_the_path": {"before": {"eV_against_the_top_on_the_structures_mesh": -0.83, "parting_C1–C8_Å": 1.48, "bonded": "C to 3 Rh; C to 1 Rh (×4)"}, "top": {"eV_against_the_top_on_the_structures_mesh": 0.0, "parting_C1–C8_Å": 1.98, "bonded": "C to 3 Rh; C to 1 Rh (×4)"}, "after": {"eV_against_the_top_on_the_structures_mesh": -1.39, "parting_C1–C8_Å": 2.85, "bonded": "C to 3 Rh; C to 1 Rh (×3); C to 2 Rh"}}, "at_the_top": {"bonds_to_the_slab_Å": {"C1–Rh(s)": [2.03, 2.11, 2.17], "C2–Rh(s)": [2.09], "C4–Rh(s)": [2.26], "C6–Rh(s)": [2.21], "C8–Rh(s)": [1.96]}, "own_bonds_Å": {"C1–C2": 1.45, "C2–H3": 1.09, "C2–C4": 1.47, "C4–H5": 1.09, "C4–C6": 1.43, "C6–H7": 1.09, "C6–C8": 1.45, "C8–H9": 1.1}, "bader_charge_e": -0.39, "bader_charges_e": {"C1": -0.33, "C2": -0.06, "H3": 0.07, "C4": -0.07, "H5": 0.07, "C6": -0.07, "H7": 0.07, "C8": -0.15, "H9": 0.08}, "work_function_eV": {"clean": 5.43, "with_it": 4.62}, "d_band_centre_of_the_bonded_atoms_when_clean_eV": -1.77, "largest_move_of_a_slab_atom_Å": 0.24, "wavenumbers_cm-1": "454i 129 194 240 311 370 432 533 588 605 717 741 763 778 883 948 974 1043 1084 1130 1243 1300 1341 3023 3054 3060 3091", "structure_Å": "C1 0.00 0.00 1.44; C2 -1.06 0.79 2.05; H3 -1.87 0.33 2.62; C4 -0.71 2.20 2.25; H5 -1.40 2.87 2.77; C6 0.70 2.44 2.22; H7 1.15 3.25 2.79; C8 1.47 1.25 1.87; H9 2.25 0.87 2.53; Rh(s) 1.38 0.68 0.00; Rh(s) -0.02 -1.61 0.21; Rh(s) -1.46 0.70 0.00; Rh(s) -0.09 3.03 0.24"}}, "run_times": ["a search for a fragment's poses with the learned potential PET-MAD (73 atoms): 491 s on 16 vCPUs (AMD EPYC).", "a search for a step's saddles with the learned potential PET-MAD (73 atoms): 633 s on 16 vCPUs (AMD EPYC).", "rev-vdW-DF2 search for a saddle and its ends in our DFT code, with the learned potential PET-MAD choosing the steps, 2 runs (73 atoms): 486 to 656 s each on 16 vCPUs (AMD EPYC).", "rev-vdW-DF2 relaxation of a slab in our DFT code (64 atoms): 27 s on 16 vCPUs (AMD EPYC).", "rev-vdW-DF2 single point on a slab in our DFT code, with a search for lower electronic states, 3 runs (64 to 73 atoms): 21 to 440 s each on 16 vCPUs (AMD EPYC).", "r²SCAN+rVV10 single point on a slab in our DFT code, with a search for lower electronic states, 2 runs (64 to 73 atoms): 103 to 173 s each on 16 vCPUs (AMD EPYC).", "optB88-vdW single point on a slab in our DFT code, with a search for lower electronic states, 2 runs (64 to 73 atoms): 43 to 66 s each on 16 vCPUs (AMD EPYC).", "RPBE single point on a slab in our DFT code, with a search for lower electronic states, 2 runs (64 to 73 atoms): 26 to 51 s each on 16 vCPUs (AMD EPYC).", "searches for saddles and their ends with a learned potential, and not DFT (73 atoms): 4 s on one shared H100.", "rev-vdW-DF2 force constants of an adsorbate by finite differences in our DFT code, 2 runs (73 atoms): 482 to 521 s each on 16 vCPUs (AMD EPYC)."]}